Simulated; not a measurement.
{"formula": "NaBeN", "space_group": "Cmce", "property": "effective masses", "method": {"name": "r²SCAN without spin–orbit coupling or phonons, as the bare bands' conductivity masses, averaged over each edge's carriers at 300 K", "program": "The DFT code and BoltzTraP2 26.3.1", "known_error": "In our tests against HSE06 with spin–orbit coupling, r²SCAN's mean masses were 8% off for the electrons of 12 semiconductors and 13% off for the holes of nine, which were mostly too light."}, "notes": ["A carrier's mass is the harmonic mean over directions.", "The distance to the next band is the least at one k-point, among the states within 0.1 eV of the edge.", "Values are capped at 50 mₑ. A heavier mass is only rough, and the interpolation's noise can make it far too light.", "Coordinates of k are in the reciprocal axes of the conventional cell.", "The remaining notes are on the crystal's structure and ground state.", "The gap in r²SCAN is typically 20 to 30% too narrow, by our tests."], "values": {"electron_mass_mₑ": 0.37, "electron_masses_by_direction_mₑ": {"along a": 0.24, "along b": 0.49, "along c": 0.5}, "electron_density_of_states_mass_mₑ": 0.38, "effective_density_of_conduction_states_at_300_K_per_cm3": 5.9e+18, "conduction_bottom_at": "Γ", "distance_to_the_next_conduction_band_eV": 1.65, "hole_mass_mₑ": 2.2, "hole_masses_by_direction_mₑ": {"along b": 1.4, "along c": 1.5, "along a": "over 50"}, "hole_density_of_states_mass_mₑ": 7.7, "effective_density_of_valence_states_at_300_K_per_cm3": 5.4e+20, "valence_top_at": "near k = (0.91, 0.08, 0.06)", "distance_to_the_next_valence_band_eV": 0.16}, "structure": {"cell": {"a": 8.116, "b": 5.638, "c": 5.657}, "sites": [["Na", "8d", 0.1756, 0, 0], ["Be", "8f", 0, 0.1299, 0.3695], ["N", "8f", 0, 0.1656, 0.6636]], "relaxed_in": "r²SCAN", "starting_structure": "a calculated one, made by putting other elements into a structure from the Materials Project or the Crystallography Open Database and relaxing it with the learned potential PET-OMat"}, "ground_state": {"method": "r²SCAN", "program": "dft", "energy_above_hull_meV_per_atom": 0, "magnetic_order": "none"}, "notes_on_the_results": {"notes": ["Holes, whose edge lies at a point near k = (0.91, 0.08, 0.06): 1.42 mₑ along b, 1.52 along c and 65 along a, with a harmonic mean of 2.18. Their density-of-states mass, with all bands and valleys, is 7.74 mₑ. At the edge's own wavevector, the next band lies 0.35 eV lower. Among the states within 0.1 eV of the edge, that vertical distance falls to about 0.16 eV.", "The remaining notes are on the crystal's structure and ground state.", "The crystal's relaxation began in space group P2_1/c with 12 atoms in the primitive cell, and ended within 0.03 Å of the higher symmetry of space group Cmce."]}, "run_times": {"this_property": ["r²SCAN single point with band energies, 2 runs (12 atoms, 72 k-points): 5 s (bands at 1 k-point) and 14 s (bands at 126 k-points) on 4 vCPUs (AMD EPYC).", "r²SCAN single point with band energies, 4 runs (12 atoms, 72 k-points): from 6 s to 7 s (both of those: bands at 320 k-points) on 16 vCPUs (AMD EPYC), summing to 27 s.", "BoltzTraP2, band interpolation and Boltzmann transport (12 atoms, 5 bands, 646 irreducible k-points): 8 s on 4 vCPUs (Intel Xeon).", "Together these used 9.0 vCPU-minutes."]}}